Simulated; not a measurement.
{"formula": "Mg2Pb", "space_group": "Fm-3m", "property": "the elastic constants, and the bulk, shear and Young's moduli", "method": {"name": "small strains, starting from the crystal as relaxed in rev-vdW-DF2", "program": "VASP 6.6.1", "run_in": "rev-vdW-DF2", "as_run": ["VASP strained the relaxed crystal, in rev-vdW-DF2."], "in_general": "The cell is strained slightly along each independent direction, its atoms are relaxed, and the elastic constants are read from the stresses, in the ground state's own method and magnetic order. The moduli are Hill's means for a dense polycrystal at 0 K. They say how a perfect crystal gives at first, and nothing of when it yields or breaks. Our DFT code, VASP or ABINIT gives the forces and stresses, and our own scripts fit the constants to them. Outside our DFT code they also relax the atoms, and they correct VASP's stress for its cutoff."}, "notes": ["VASP strained the relaxed crystal, in rev-vdW-DF2."], "values": {"bulk_modulus_in_GPa": 36, "shear_modulus_in_GPa": 24, "Young's_modulus_in_GPa": 59}, "structure": {"cell": {"a": 6.878}, "sites": [["Mg", "8c", 0.25, 0.25, 0.25], ["Pb", "4a", 0, 0, 0]], "relaxed_in": "rev-vdW-DF2", "starting_structure": "a measured one from the Crystallography Open Database"}, "notes_on_the_results": {"notes": ["Elastic constants in GPa (atoms relaxed under strains of about 2%): C₁₁ = 62.3, C₁₂ = 22.9, C₄₄ = 27.5.", "A polycrystal, by Hill's mean: bulk modulus 36.0 GPa, shear modulus 24.1 GPa, Young's modulus 59.1 GPa, Poisson's ratio 0.23."]}, "run_times": {"this_calculation": ["The learned potential PET-OMat, finite-difference Hessian to precondition DFT's relaxation, 2 runs (3 atoms): 7 to 8 s each on 4 vCPUs (AMD EPYC).", "VASP, rev-vdW-DF2 relaxation in a fixed cell for the elastic constants, 2 runs (3 atoms, 15×15×15 k-mesh, 3 steps): 4.6 to 5.2 min each on 16 vCPUs (AMD EPYC).", "Together these used 2.6 vCPU-hours."]}}